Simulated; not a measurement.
{"formula": "LaCuSnSe3", "space_group": "P2_1/m", "property": "relaxed structure and formation energy", "method": {"name": "r²SCAN+rVV10", "program": "dft", "known_error": "On compounds with a large volume per atom in our tests, it missed measured formation enthalpies by 0.06 eV per atom and volumes by 1.7% on average. Its competing phases and elements may have used any of our builds. Put on one zero, their energies agreed within 0.13 meV per atom in nine of ten, but about one magnetic run in fifty ended in another state."}, "notes": ["A learned potential took the relaxation's first steps, and DFT finished it. No distortion of lower symmetry was looked for, except any that an order of spins or orbitals brings, so the crystal may be unstable against one.", "The values with spin–orbit coupling rest on a further run, with no atom moved. All the others leave it out.", "The hull is built from a list of measured and predicted phases of these elements, in the same method. Most of those were relaxed by a learned potential and then loosely by DFT, which in a few left the potential's cell as it was.", "In our tests the cohesive energies of 22 transition metals missed by 0.4 eV per atom on average, and a compound carries its elements' errors in proportion.", "A label such as Se1 counts that element's sites, in the structure's order.", "The formation energy is relative to double hcp La, fcc Cu, grey Sn and trigonal Se.", "Our list of phases has no other structure of this formula, so none was compared.", "r²SCAN+rVV10 puts Cu's and Ag's filled d levels too high, so such a compound's gap is typically 0.6 to 1.1 eV too narrow, and can close."], "structure": {"cell": {"a": 8.808, "b": 4.034, "c": 8.862, "beta": 98.77}, "sites": [["La", "2e", 0.1564, 0.25, 0.2265], ["Cu", "2e", 0.0739, 0.25, 0.575], ["Sn", "2e", 0.6496, 0.25, 0.1636], ["Se", "2e", 0.1046, 0.25, 0.8619], ["Se", "2e", 0.6023, 0.25, 0.8438], ["Se", "2e", 0.7924, 0.25, 0.51]], "relaxed_in": "r²SCAN+rVV10", "before_relaxation": {"source": "a calculated one from the Alexandria database", "space_group": "P2_1/m", "cell": {"a": 8.899, "b": 4.068, "c": 8.95, "beta": 97.58}, "sites": [["La", "2e", 0.1512, 0.25, 0.2253], ["Cu", "2e", 0.0742, 0.25, 0.5747], ["Sn", "2e", 0.6473, 0.25, 0.1651], ["Se", "2e", 0.1058, 0.25, 0.8611], ["Se", "2e", 0.6085, 0.25, 0.8482], ["Se", "2e", 0.7932, 0.25, 0.5139]]}}, "values": {"formation_energy_eV_per_atom": -1.133, "energy_above_hull_meV_per_atom": 76, "cohesive_energy_eV_per_atom": 4.45, "band_gap_eV": 1.19, "gap_is_direct": false, "least_direct_gap_eV": 1.3, "density_g_per_cm3": 5.96, "volume_Å3_per_atom": 25.93, "magnetic_order": "none", "formation_energy_with_spin_orbit_eV_per_atom": -1.128, "band_gap_with_spin_orbit_eV": 1.17, "least_direct_gap_with_spin_orbit_eV": 1.29, "dimensions_of_bonding": 3, "is_polar": false, "nearest_neighbours_Å": {"Cu–Se": 2.46, "Sn–Se": 2.8, "La–Se": 3.06}, "neighbours": {"La": "7 Se (2 at 3.06, 4 at 3.07 and 1 at 3.19 Å), 3 Cu (1 at 3.28 and 2 at 3.52 Å) and 2 La at 4.03 Å", "Cu": "4 Se (1 at 2.46, 2 at 2.51 and 1 at 2.52 Å), 2 Cu at 2.65 Å and 1 La at 3.28 Å [CuSe₄ tetrahedron, angles 101 to 116°]", "Sn": "6 Se (1 at 2.80, 4 at 2.99 and 1 at 3.13 Å) [SnSe₆ octahedron, uneven bonds, angles 84 to 102°]", "Se1": "1 Cu at 2.52 Å, 2 Sn at 2.99 Å and 3 La (2 at 3.07 and 1 at 3.19 Å)", "Se2": "3 Sn (1 at 2.80 and 2 at 2.99 Å) and 2 La at 3.06 Å", "Se3": "3 Cu (1 at 2.46 and 2 at 2.51 Å), 2 La at 3.07 Å and 1 Sn at 3.13 Å"}, "shortest_distances_of_other_pairs_Å": {"Cu–Sn": 3.69}, "lowest_mixture_of_other_formulas": [{"formula": "La3CuSnSe7", "space_group": "P6_3", "share_of_atoms": 0.667, "formation_energy_eV_per_atom": -1.654, "structure_is_from": "the Materials Project"}, {"formula": "SnSe", "space_group": "Pnma", "share_of_atoms": 0.222, "formation_energy_eV_per_atom": -0.478, "structure_is_from": "the Materials Project"}, {"formula": "Cu", "share_of_atoms": 0.111}], "energy_above_that_mixture_meV_per_atom": 76}, "notes_on_the_results": {"notes": ["Through its 7 Se, La shares faces with 2 La, edges with 2 La, 3 Cu and 4 Sn, and corners with 3 Cu and 6 Sn. Through its 4 Se, Cu shares edges with 3 La, 2 Cu and 2 Sn, and corners with 3 La, 2 Cu (Cu–Se–Cu 107°) and 1 Sn. Through its 6 Se, Sn shares edges with 4 La, 2 Cu and 4 Sn, and corners with 6 La and 1 Cu.", "No moments survive from a start with parallel spins.", "The band gap is indirect, from a point near k = (0.4, 0, 0.22) to Γ. The least direct gap lies at Γ. Here k is in the reciprocal axes of the conventional cell."]}, "run_times": {"relaxation_and_ground_state": ["The learned potential PET-MAD, first guess at the structure, which DFT may not use (12 atoms): 17 s on 4 vCPUs (Intel Xeon).", "r²SCAN+rVV10 single point, 2 runs (12 atoms): 11 s (24 k-points) and 21 s (36 k-points, spin-polarised) on 4 vCPUs (AMD EPYC).", "r²SCAN+rVV10 single point (12 atoms, 140 k-points): 12 s on 16 vCPUs (AMD EPYC).", "r²SCAN+rVV10 relaxation (12 atoms, 36 k-points, 11 steps): 20 s on 16 vCPUs (AMD EPYC).", "r²SCAN+rVV10 single point with band energies (12 atoms, 36 k-points, bands at 85 k-points): 12 s on 16 vCPUs (AMD EPYC).", "r²SCAN+rVV10 single point with band energies, 2 runs (12 atoms, 36 k-points): 19 s (bands at 22 k-points) and 21 s (bands at 11 k-points) on 4 vCPUs (AMD EPYC).", "r²SCAN+rVV10+SOC single point with band energies (12 atoms, 24 k-points, bands at 12 k-points): 16 s on 16 vCPUs (AMD EPYC).", "Together these used 22 vCPU-minutes."]}}